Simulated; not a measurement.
{"material": "amorphous SiO₂/largely crystalline HfO₂ with an oxide layer of 75% Ti and 25% Mg", "family": "dipole layers between amorphous silica and largely crystalline hafnia", "design": {"dopant": "Mg", "codopant": "Ti", "share": 75}, "added_cations_1e14_per_cm2": {"Mg": 1.81, "Ti": 5.44}, "method": "Learned potentials made this structure. NEP89 quenched the two films, and PET-MAD relaxed them, and then, with every mass set to 25 u, melted the middle of the stack at 5000 K, held it at 3200 K for 4.5 ps, cooled it to 1400 K in 9 ps and then to 100 K, and relaxed it. r²SCAN at 500 eV (PAW, Γ point, dipole correction) then relaxed it for up to 12 steps, towards 0.12 eV/Å. Atoms tagged 0 stayed where the potentials put them, and those tagged 2 moved as one body. The undoped stacks' and crystalline oxides' values were calculated beforehand in the DFT code, with the same PAW files. A threshold shift is the vacuum step of a blank, which is the same stack with a layer of HfO₂, less this stack's.", "check_against_measurements": "This method missed its check: for six elements, differences between mean shifts were 0.32 V off, where 0.25 was allowed and predicting no change gives 0.44. That supports a large change's direction, and not its size. The other quantities are unchecked. Measured with Ti alone, in other stacks: about +0.25 V for 1 nm of its oxide (Maeng et al., Applied Physics Letters 96, 082905, 2010).", "limits": "There is no silicon channel, gate metal or fixed charge, and the layer was put at the interface by hand. The potentials have no explicit long-range electrostatics. PET-MAD's energies favour large dipoles more than r²SCAN's do, so it probably exaggerates differences between layers. The slab's free faces can set its gap. The melt's height is fixed by an assumed volume for each oxide, which the added thickness mostly repeats.", "note": "This is one small glass. Its step scatters from glass to glass by 0.6 to 1.2 V, depending on the layer, so only the mean of many is a prediction. A state's shares are as the DFT code divides it among the atoms, and another division would give other shares.", "zero_of_the_shifts": "The blank only adds HfO₂ to HfO₂, which should shift nothing, yet its vacuum step lies 0.26 ± 0.05 V from that of the stack with no layer, for an unknown cause. So the zero of these shifts is unsure by about that much, and those from the blank were mostly more negative than the measured ones. This layer's mean shift is negative from the blank and positive from the stack with no layer, so the calculation doesn't show which way it moves a threshold.", "threshold_shift_of_all_cells_V": {"mean": -0.209, "standard_error": 0.064, "cells": 125, "mean_from_the_stack_with_no_layer": 0.057}, "r2SCAN": {"vacuum_step_hafnia_less_silica_eV": -1.806, "slab_gap_eV": 2.948, "highest_filled_state_shares": {"O": 0.94, "Si": 0.04, "Hf": 0.0, "Ti": 0.01, "Mg": 0.01}, "lowest_empty_state_shares": {"O": 0.2, "Si": 0.0, "Hf": 0.02, "Ti": 0.77, "Mg": 0.01}, "threshold_shift_V": 0.79, "largest_force_left_eV_per_angstrom": 0.09, "dopants": {"Mg": {"effective_coordination_number": 3.76, "oxygen_bond_angstrom": 1.987, "share_of_its_oxygens_on_Si": 0.25, "share_of_its_oxygens_on_Hf": 0.5}, "Ti": {"effective_coordination_number": 4.5, "oxygen_bond_angstrom": 1.895, "share_of_its_oxygens_on_Si": 0.36, "share_of_its_oxygens_on_Hf": 0.6}}, "Si_O_Si_bridges": 42, "oxygens_on_one_Si": 12, "O_O_bonds": 0}, "structure_from_the_learned_potentials": {"cell_angstrom": [10.5, 10.5, 29.0], "elements": "O Si O O O Si Si Si Si O O Si O O O O Si O O O O O O Si O Si O O O O O Si O O O O Si O O Si O O Si O Si Si O O O Si Si Si Si O Si Si O Si O O O Si Si O O O O O O O O O O Hf O O O Hf Hf Hf O O O Hf O O O O Hf Hf Hf Hf O Hf Hf O O O O O Hf Hf O O O Hf Hf Hf O O O O O O O Hf O O O O O O O Hf O O Hf Hf Hf O O Hf O O O O Hf O O O O O O Hf Ti O O O O Mg O O Ti Mg O Ti O O O Ti O O Ti Ti O O", "tags": "1001110111111100000110001101011101111010101110000101000111010000011100012222111221212111111121221122212122212222111211122112121221112211221122121111111111111111111111", "positions_angstrom": [[5.238, 1.091, 14.044], [4.524, 10.298, 5.961], [1.972, 4.996, 6.507], [6.573, 0.558, 11.226], [5.443, 8.164, 16.32], [3.783, 1.749, 13.714], [3.104, 3.962, 7.077], [0.005, 1.2, 12.761], [6.208, 9.47, 11.146], [0.842, 8.459, 10.399], [5.663, 4.426, 13.13], [1.683, 7.893, 11.644], [1.479, 4.831, 10.652], [7.654, 2.628, 10.197], [4.598, 0.019, 7.599], [3.506, 0.895, 5.298], [0.924, 6.164, 6.972], [7.426, 4.479, 6.354], [9.435, 8.549, 8.671], [9.83, 4.577, 12.347], [5.167, 9.215, 12.44], [1.912, 10.171, 6.903], [0.801, 6.593, 8.541], [9.848, 1.529, 6.305], [2.202, 8.954, 12.727], [5.529, 5.172, 11.687], [3.828, 8.836, 5.737], [9.006, 1.381, 12.147], [4.62, 3.964, 6.41], [0.218, 2.558, 13.662], [3.148, 7.274, 11.288], [10.371, 7.526, 9.482], [3.237, 8.404, 8.256], [5.475, 4.477, 15.65], [6.888, 5.007, 10.825], [0.843, 6.71, 12.379], [2.612, 1.238, 10.892], [7.57, 10.186, 7.554], [8.378, 3.729, 14.438], [2.565, 8.672, 6.781], [0.092, 10.445, 13.777], [9.697, 3.078, 6.712], [9.884, 3.932, 13.855], [1.112, 1.048, 11.545], [4.537, 4.611, 14.334], [2.15, 1.126, 6.181], [9.974, 0.565, 7.618], [9.91, 5.659, 6.588], [6.497, 2.114, 6.941], [2.886, 4.2, 10.078], [7.138, 0.727, 6.371], [8.005, 1.218, 10.895], [8.919, 4.444, 7.06], [8.658, 4.427, 8.678], [4.135, 9.626, 8.884], [7.35, 4.075, 9.586], [5.387, 9.149, 9.764], [0.225, 5.54, 11.429], [6.092, 4.233, 8.556], [3.167, 0.047, 9.905], [2.488, 2.455, 7.077], [8.942, 10.105, 8.436], [6.124, 3.7, 7.013], [1.508, 7.546, 6.298], [8.492, 1.073, 5.526], [4.166, 4.647, 10.988], [8.795, 0.274, 9.865], [9.716, 6.381, 10.444], [3.309, 4.565, 8.542], [6.03, 0.002, 5.425], [0.724, 1.404, 5.448], [2.628, 2.61, 10.033], [3.683, 2.594, 21.884], [5.433, 3.711, 22.166], [0.186, 5.121, 21.684], [5.426, 5.082, 23.634], [3.572, 3.325, 14.144], [7.314, 1.877, 19.717], [3.41, 7.433, 16.112], [7.186, 1.128, 23.275], [7.183, 10.371, 21.693], [9.049, 0.784, 19.856], [1.932, 10.332, 23.647], [3.563, 2.109, 19.508], [7.18, 7.845, 21.876], [1.954, 8.46, 20.102], [3.917, 0.246, 18.57], [0.068, 5.732, 17.845], [1.97, 9.766, 18.482], [5.385, 9.398, 18.026], [0.17, 7.027, 19.604], [9.004, 4.353, 18.265], [3.671, 5.122, 21.684], [9.064, 9.74, 18.474], [8.936, 3.71, 22.168], [8.929, 5.085, 23.635], [2.037, 5.948, 19.479], [8.381, 9.911, 16.56], [8.938, 10.332, 23.645], [5.433, 10.333, 23.648], [5.43, 8.963, 22.175], [3.77, 6.967, 19.899], [3.68, 10.37, 21.691], [5.462, 6.011, 19.56], [0.185, 2.595, 21.886], [3.676, 6.373, 23.269], [1.933, 3.712, 22.172], [0.25, 1.891, 19.621], [0.184, 10.372, 21.687], [0.179, 7.846, 21.879], [5.437, 2.275, 23.695], [1.925, 7.525, 23.699], [7.876, 5.228, 16.899], [2.384, 9.373, 16.544], [5.448, 8.552, 20.048], [3.684, 1.126, 23.275], [3.681, 7.956, 18.157], [7.339, 8.1, 18.037], [0.269, 0.406, 18.112], [1.936, 2.275, 23.702], [5.431, 7.522, 23.697], [1.51, 7.563, 15.116], [5.445, 2.673, 20.036], [7.178, 6.375, 23.264], [8.91, 3.317, 20.076], [7.176, 5.121, 21.68], [7.122, 7.085, 19.784], [8.931, 8.963, 22.171], [0.185, 1.124, 23.275], [7.065, 9.133, 14.444], [6.914, 0.191, 18.661], [1.736, 9.678, 14.579], [7.187, 2.596, 21.881], [8.926, 7.525, 23.696], [0.208, 8.405, 18.222], [3.843, 8.771, 14.504], [1.929, 8.963, 22.172], [3.678, 7.846, 21.885], [1.896, 3.387, 20.075], [2.326, 5.763, 16.784], [1.93, 5.083, 23.646], [8.934, 2.276, 23.702], [8.8, 5.959, 19.56], [0.179, 6.377, 23.269], [7.226, 4.938, 15.271], [5.621, 0.186, 16.389], [8.934, 8.453, 20.109], [3.899, 6.146, 14.306], [0.104, 4.966, 14.907], [7.191, 7.668, 12.974], [5.524, 6.725, 12.172], [0.275, 3.27, 18.087], [5.421, 9.89, 14.749], [7.268, 1.092, 16.767], [9.381, 7.462, 15.913], [4.07, 7.754, 12.797], [7.309, 6.607, 14.617], [3.203, 3.325, 17.963], [1.948, 0.88, 19.863], [1.85, 4.498, 18.206], [7.484, 8.566, 11.352], [3.615, 1.537, 12.118], [0.407, 6.395, 15.982], [7.711, 8.173, 16.01], [2.675, 0.889, 14.506], [7.762, 2.635, 17.889]]}, "structure_after_r2SCAN": {"cell_angstrom": [10.5, 10.5, 29.0], "elements": "O Si O O O Si Si Si Si O O Si O O O O Si O O O O O O Si O Si O O O O O Si O O O O Si O O Si O O Si O Si Si O O O Si Si Si Si O Si Si O Si O O O Si Si O O O O O O O O O O Hf O O O Hf Hf Hf O O O Hf O O O O Hf Hf Hf Hf O Hf Hf O O O O O Hf Hf O O O Hf Hf Hf O O O O O O O Hf O O O O O O O Hf O O Hf Hf Hf O O Hf O O O O Hf O O O O O O Hf Ti O O O O Mg O O Ti Mg O Ti O O O Ti O O Ti Ti O O", "tags": "1001110111111100000110001101011101111010101110000101000111010000011100012222111221212111111121221122212122212222111211122112121221112211221122121111111111111111111111", "positions_angstrom": [[5.36, 0.944, 14.05], [4.524, 10.298, 5.961], [1.972, 4.996, 6.507], [6.648, 0.506, 11.266], [5.699, 7.95, 16.208], [3.91, 1.618, 13.731], [3.104, 3.962, 7.077], [0.097, 1.091, 12.751], [6.288, 9.422, 11.095], [0.885, 8.45, 10.399], [5.78, 4.3, 13.066], [1.776, 7.878, 11.604], [1.535, 4.812, 10.633], [7.675, 2.596, 10.208], [4.598, 0.019, 7.599], [3.506, 0.895, 5.298], [0.924, 6.164, 6.972], [7.426, 4.479, 6.354], [9.435, 8.549, 8.671], [9.946, 4.545, 12.356], [5.272, 9.138, 12.398], [1.912, 10.171, 6.903], [0.801, 6.593, 8.541], [9.848, 1.529, 6.305], [2.316, 8.903, 12.718], [5.602, 5.102, 11.664], [3.828, 8.836, 5.737], [9.086, 1.32, 12.162], [4.62, 3.964, 6.41], [0.375, 2.453, 13.62], [3.243, 7.278, 11.212], [10.382, 7.532, 9.488], [3.237, 8.404, 8.256], [5.666, 4.401, 15.608], [6.958, 4.982, 10.809], [0.964, 6.686, 12.359], [2.676, 1.201, 10.91], [7.57, 10.186, 7.554], [8.55, 3.577, 14.412], [2.565, 8.672, 6.781], [0.22, 10.345, 13.784], [9.697, 3.078, 6.712], [10.045, 3.819, 13.816], [1.178, 0.957, 11.525], [4.706, 4.485, 14.305], [2.15, 1.126, 6.181], [9.974, 0.565, 7.618], [9.91, 5.659, 6.588], [6.497, 2.114, 6.941], [2.938, 4.179, 10.077], [7.138, 0.727, 6.371], [8.062, 1.195, 10.915], [8.919, 4.444, 7.06], [8.658, 4.427, 8.678], [4.135, 9.626, 8.884], [7.365, 4.037, 9.568], [5.421, 9.158, 9.734], [0.304, 5.528, 11.421], [6.092, 4.233, 8.556], [3.189, 0.016, 9.913], [2.488, 2.455, 7.077], [8.942, 10.105, 8.436], [6.124, 3.7, 7.013], [1.508, 7.546, 6.298], [8.492, 1.073, 5.526], [4.219, 4.626, 10.986], [8.834, 0.26, 9.872], [9.765, 6.38, 10.479], [3.309, 4.565, 8.542], [6.03, 0.002, 5.425], [0.724, 1.404, 5.448], [2.712, 2.586, 10.08], [4.04, 2.179, 21.786], [5.79, 3.296, 22.067], [0.543, 4.706, 21.585], [5.783, 4.666, 23.536], [3.746, 3.19, 14.178], [7.668, 1.568, 19.606], [3.648, 7.249, 16.024], [7.542, 0.713, 23.176], [7.54, 9.956, 21.594], [9.396, 0.47, 19.79], [2.289, 9.916, 23.548], [3.913, 1.821, 19.404], [7.537, 7.43, 21.777], [2.298, 8.117, 20.02], [4.277, -0.023, 18.507], [0.377, 5.45, 17.77], [2.322, 9.477, 18.445], [5.714, 9.132, 17.937], [0.51, 6.715, 19.509], [9.33, 4.062, 18.167], [4.028, 4.706, 21.585], [9.405, 9.45, 18.39], [9.293, 3.294, 22.07], [9.286, 4.669, 23.537], [2.384, 5.63, 19.38], [8.739, 9.665, 16.468], [9.295, 9.917, 23.546], [5.79, 9.917, 23.55], [5.787, 8.547, 22.077], [4.115, 6.652, 19.771], [4.037, 9.955, 21.593], [5.802, 5.701, 19.412], [0.542, 2.179, 21.788], [4.033, 5.958, 23.17], [2.29, 3.297, 22.073], [0.594, 1.599, 19.508], [0.542, 9.957, 21.589], [0.536, 7.431, 21.78], [5.794, 1.859, 23.596], [2.282, 7.11, 23.6], [8.107, 4.988, 16.897], [2.675, 9.192, 16.5], [5.798, 8.215, 19.948], [4.041, 0.71, 23.176], [3.983, 7.722, 18.078], [7.631, 7.83, 17.907], [0.607, 0.111, 18.042], [2.293, 1.859, 23.604], [5.788, 7.107, 23.598], [1.731, 7.412, 15.096], [5.797, 2.366, 19.943], [7.535, 5.96, 23.166], [9.273, 2.995, 19.966], [7.533, 4.705, 21.581], [7.456, 6.772, 19.636], [9.288, 8.547, 22.073], [0.542, 0.708, 23.177], [7.282, 8.966, 14.34], [7.271, -0.108, 18.571], [1.881, 9.558, 14.586], [7.544, 2.18, 21.783], [9.283, 7.109, 23.597], [0.562, 8.1, 18.134], [4.022, 8.647, 14.449], [2.286, 8.547, 22.074], [4.035, 7.43, 21.786], [2.237, 3.063, 19.969], [2.624, 5.553, 16.71], [2.287, 4.667, 23.547], [9.291, 1.86, 23.603], [9.132, 5.64, 19.493], [0.536, 5.961, 23.17], [7.439, 4.794, 15.264], [5.962, -0.047, 16.325], [9.275, 8.124, 19.992], [4.052, 6.007, 14.247], [0.317, 4.79, 14.883], [7.373, 7.514, 12.864], [5.636, 6.65, 12.169], [0.618, 2.99, 17.972], [5.633, 9.727, 14.67], [7.648, 0.825, 16.626], [9.617, 7.205, 15.9], [4.179, 7.687, 12.735], [7.569, 6.444, 14.539], [3.556, 3.046, 17.856], [2.297, 0.584, 19.791], [2.191, 4.204, 18.078], [7.556, 8.498, 11.261], [3.691, 1.436, 12.142], [0.666, 6.206, 15.954], [7.972, 7.976, 15.893], [2.8, 0.768, 14.531], [8.134, 2.335, 17.783]]}, "run_times": ["melt and quench of 2 cells with the learned potential PET-MAD, 64 runs (166 atoms): 2,293 to 5,733 s each on 4 vCPUs (AMD EPYC, Intel Xeon).", "r²SCAN relaxation, 127 runs (166 atoms): 90 to 1,188 s each on 16 vCPUs (AMD EPYC, Intel Xeon).", "HSE06 single point, 4 runs (166 atoms): 429 to 590 s each on 16 vCPUs (AMD EPYC)."]}